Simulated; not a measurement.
{"formula": "CaNiO3", "space_group": "P6_3mc", "property": "band gap", "method": {"name": "HSE06, without phonons or spin–orbit coupling, but for the values that name the coupling", "program": "dft", "known_error": "In our tests on eight compounds of Cr, Fe, Co or Ni without moments, HSE06's gap was always wider than the measured one, by 0.5 to 2.3 eV, about as much as it lay above plain r²SCAN's."}, "notes": ["If this gap lies between the filled and the empty d levels of Ni, HSE06 may overstate it, since in pyrite it sets such levels over 1 eV farther apart than GW does (Zhang and Jiang, 2021, Front. Chem. 9, 747972).", "HSE06's band edges were sought on its k-mesh, at points where the ground state's bands lie at or near their edges, and where its own levels pointed to a narrower gap. So a place that symmetry doesn't fix is usually taken from those bands, and is only rough.", "Coordinates of k are in the reciprocal axes of the conventional cell."], "caution": "The crystal's structure or ground state is in some doubt; see the notes after the results.", "values": {"band_gap_eV": 2.94, "gap_type": "indirect", "valence_top_at": "Γ", "conduction_bottom_at": "near k = (0.5, 0, 0.41)", "least_direct_gap_eV": 3.2, "least_direct_gap_at": "Γ", "band_gap_with_spin_orbit_eV": 2.95}, "structure": {"cell": {"a": 5.205, "c": 4.783}, "sites": [["Ca", "2b", "1/3", "2/3", 0], ["Ni", "2a", 0, 0, 0.1341], ["O", "6c", 0.1569, 0.8431, 0.3802]], "relaxed_in": "r²SCAN+U (U = 2.4 eV on Ni)", "starting_structure": "a calculated one from the Materials Project"}, "ground_state": {"method": "r²SCAN+U", "program": "dft", "energy_above_hull_meV_per_atom": 66, "band_gap_eV": 1.67, "magnetic_order": "none"}, "notes_on_the_results": {"notes": ["The gap with spin–orbit coupling is HSE06's, plus the 0.01 eV that the coupling adds to the gap in r²SCAN on this structure.", "The remaining notes are on the crystal's structure and ground state.", "The crystal's relaxation moved far from the starting structure.", "Another structure of this formula, one from our own calculations in space group P6_322, lies 55 meV per atom below the crystal."]}, "run_times": {"this_property": ["HSE06 single point with band energies (10 atoms, 5×5×5 k-mesh, bands at 3 k-points): 44 s on 16 vCPUs (AMD EPYC).", "r²SCAN single point, 2 runs (10 atoms): 5 s (5×5×5 k-mesh) and 10 s (392 k-points) on 4 vCPUs (AMD EPYC).", "r²SCAN single point with band energies, 2 runs (10 atoms, 5×5×5 k-mesh): 8 s (bands at 21 k-points) and 10 s (bands at 69 k-points) on 4 vCPUs (AMD EPYC).", "r²SCAN+SOC single point with band energies (10 atoms, 5×5×5 k-mesh, with a search for the band edges over many further k-points): 44 s on 16 vCPUs (AMD EPYC).", "Together these used 26 vCPU-minutes.", "Of these, the runs added for a hybrid functional (methods run: HSE06) used 12 vCPU-minutes.", "Of these, the runs added for a study of the band edges with spin–orbit coupling (methods run: r²SCAN, r²SCAN+SOC) used 14 vCPU-minutes.", "A calculation may also rest on runs that weren't added for it."]}}